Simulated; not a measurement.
{"formula": "Sr2NiTeO6", "space_group": "I4/m", "property": "orbital make-up of the electronic states", "method": {"name": "r²SCAN+U (U = 2.4 eV on Ni), with Löwdin's projections of the states", "program": "our DFT code", "known_error": "In our tests on eleven compounds of Cr to Ni, VASP's U, which acts on other orbitals than our DFT code's, gave the d states 1 to 9 points more of the valence edge, in one made the lowest empty state another band's, and moved the d states' centre up by up to 0.4 eV and the anion's p down by up to 0.6 in the five where those were compared, while another choice of orbitals often changes a share by 10 to 60% of itself."}, "notes": ["Our DFT code projects the states on free atoms' orbitals, made orthogonal by Löwdin's method, and our own script averages over energy, so counts and shares are approximate.", "A shell's centre is the mean energy of the middle 80% of its filled states, over all its element's atoms, and its marks are the means around their 10% and 90% points. Its count includes its share of the bonds, so a formally empty shell has one too.", "What a shell has below the lowest energy that is counted, as in the 2s bands of N, O and F, is left out, so its count can be short.", "Energies are from the valence-band top, and states are counted down to −12 eV, or −17 for Te 5s. A shell may have gaps between its marks, so its centre is a mean and needn't be a level. Weight in a distant band can pull a mark far out, and the centre too.", "The U lowers the filled states of the shell that it acts on and raises the empty ones, so these figures depend on its size.", "The shares of the highest filled and the lowest empty state are means over any states that are degenerate with them. Those within 0.3 eV can differ, since a flatter band nearby can outweigh that state.", "The empty d shell of Sr is projected on for the shares, and not for the counts.", "The d shell of Sr is wide enough to take in part of the neighbours' states, so its weight in the filled states can be too high.", "These states are calculated without spin–orbit coupling, which would split Te 5p.", "The remaining notes are on the crystal's structure and ground state.", "In our tests on oxides of divalent Mn or Ni, the gap in r²SCAN with a U was mostly too narrow, by up to 1.8 eV.", "r²SCAN+U can choose the wrong magnetic order, or give one to a crystal that really has none."], "caution": "Some of these results are doubtful; see the notes after them.", "values": {"filled_shells": {"Ni 3d": {"electrons_per_atom": 8.2, "centre_eV": -2.53, "lower_mark_eV": -4.7, "upper_mark_eV": -0.5}, "Te 5s": {"electrons_per_atom": 0.7, "centre_eV": -9.26, "lower_mark_eV": -9.9, "upper_mark_eV": -7.7}, "Te 5p": {"electrons_per_atom": 1.2, "centre_eV": -5.33, "lower_mark_eV": -6.1, "upper_mark_eV": -2.7}, "O 2p": {"electrons_per_atom": 5.2, "centre_eV": -2.08, "lower_mark_eV": -5.4, "upper_mark_eV": -0.3}}, "shares_within_0.3_eV_of_the_valence_band_top_percent": {"O 2p": 84, "Ni 3d": 13, "Sr 4d": 2, "the rest": 2}, "shares_within_0.3_eV_of_the_conduction_band_bottom_percent": {"O 2p": 28, "Te 5s": 27, "Ni 3d": 3, "Sr 4d": 1, "the rest": 41}, "shares_of_the_highest_filled_state_percent": {"O 2p": 70, "Ni 3d": 26, "the rest": 3}, "shares_of_the_lowest_empty_state_percent": {"Te 5s": 27, "O 2p": 26, "Ni 3d": 1, "Sr 4d": 1, "the rest": 45}}, "structure": {"cell": {"a": 5.559, "c": 8.035}, "sites": [["Sr", "4d", 0, 0.5, 0.25], ["Ni", "2a", 0, 0, 0], ["Te", "2b", 0, 0, 0.5], ["O", "4e", 0, 0, 0.2603], ["O", "8h", 0.2179, 0.3005, 0]], "relaxed_in": "r²SCAN+U (U = 2.4 eV on Ni)", "starting_structure": "a calculated one from the Materials Project"}, "ground_state": {"method": "r²SCAN+U", "program": "our DFT code", "energy_above_hull_meV_per_atom": 0, "magnetic_order": "antiferromagnetic"}, "notes_on_the_results": {"notes": ["The rest of the states lies in shells that aren't named, such as most elements' outer s, or in no orbital, as between the atoms. At the conduction-band bottom it is so large that the named shells are a poor description. Most metals' empty p shells aren't projected on, so their neighbours' counts and shares take in part of that weight."]}, "run_times": {"this_property": ["Our DFT code, r²SCAN+U single point with density of states, 2 runs (20 atoms, 75 k-points, 700-point k-mesh for the density of states, spin-polarised): 48 to 57 s each on 16 vCPUs (AMD EPYC).", "Of these, the runs added for the analysis of the shells (methods run: r²SCAN+U) used 13 vCPU-minutes.", "Of these, the runs added for the analysis of the band edges (methods run: r²SCAN+U) used 15 vCPU-minutes.", "A calculation may also rest on runs that weren't added for it."]}}